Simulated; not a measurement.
{"formula": "Bi2CdS4", "space_group": "C2/m", "property": "the gap and the moments in a hybrid functional", "method": {"name": "a hybrid functional, starting from the crystal as relaxed in r²SCAN+rVV10", "program": "dft", "settings": {"hybrid": "PBE0"}, "run_in": "PBE0", "as_run": ["The DFT code calculated the crystal as relaxed in r²SCAN+rVV10, with no atom moved, in PBE0, which has 25% exact exchange at every range, with the rest of exchange and correlation from PBE."], "in_general": "Bands and any moments are made self-consistent in the hybrid from the ground state's magnetic order, with atoms held and without spin–orbit coupling. The less a crystal screens, the more exact exchange it needs. In our tests against 125 nonmagnetic solids' measured gaps, HSE06 was mostly nearer where PBE0 gave under 5 eV, which averaged 0.5 too wide. PBE0 was nearer above. Beyond 6.5 eV both fell short. The DFT code gives the levels and the moments, and our own scripts find the band edges among them.", "caveats": ["Spin–orbit coupling, which is left out, may narrow this gap. In our tests on 266 insulators with bismuth, pooled over methods from PBE and r²SCAN to hybrids and G₀W₀, it took 0.45 eV off the gap in the median, and up to 1.7."]}, "notes": ["The DFT code calculated the crystal as relaxed in r²SCAN+rVV10, with no atom moved, in PBE0, which has 25% exact exchange at every range, with the rest of exchange and correlation from PBE."], "structure": {"cell": {"a": 13.032, "b": 3.976, "c": 14.695, "beta": 116.31}, "sites": [["Bi", "4i", 0.2157, 0, 0.3683], ["Bi", "4i", 0.3485, 0, 0.1414], ["Cd", "2a", 0, 0, 0], ["Cd", "2c", 0, 0, 0.5], ["S", "4i", 0.0054, 0, 0.1762], ["S", "4i", 0.1761, 0, 0.6828], ["S", "4i", 0.3348, 0, 0.9573], ["S", "4i", 0.3933, 0, 0.5565]], "relaxed_in": "r²SCAN+rVV10", "starting_structure": "a calculated one from the Open Quantum Materials Database"}, "values": {"band_gap_by_PBE0_in_eV": 2.6}, "notes_on_the_results": {"notes": ["Band gap (PBE0): 2.60 eV, indirect, from a point near k = (0.01, 0.19, 0.01) to a point near k = (0.67, 0, 0). The least direct gap is 2.76 eV, at a point near k = (0.67, 0, 0). Spin–orbit coupling, which is left out, may narrow this gap. In our tests on 266 insulators with bismuth, pooled over methods from PBE and r²SCAN to hybrids and G₀W₀, it took 0.45 eV off the gap in the median, and up to 1.7. r²SCAN+rVV10's own gap is 1.62 eV, and its least direct gap is 1.78 eV. Here k is in the reciprocal axes of the conventional cell."]}, "run_times": {"this_calculation": ["PBE0 single point with band energies (14 atoms, 36 k-points, bands at 12 k-points): 57 s on 16 vCPUs (Intel Xeon)."]}}